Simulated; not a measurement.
{"series": "The Σ57 (871)[-111] symmetric tilt boundary in fcc crystals", "what_changes": "the crystal", "about": "These values are gathered from the members' own records, and the series may have further members that aren't given here. A pair of members is compared in the methods that have both. The methods disagree on it if two put it in opposite orders, each by more than any stated margin, and it's otherwise too close to tell if one is within that margin. Signs are counted likewise. A percentage is null where the mean size is within the margin. Agreement between methods doesn't show that they're right.", "quantities": [{"quantity": "the boundary's energy, in J/m²", "methods_and_checks": ["DFT at 0 K in the DFT code, on the lowest form that a search with potentials found, but for any that was set aside. r²SCAN relaxed it, and PBEsol and RPBE are single points, scaled to their own bulk volumes. The parted faces keep the boundary's repeat, with no larger reconstruction, and may keep part of the boundary. This sort missed its lab check, of clean boundaries in metals. The median of three of our higher-energy boundaries stood for a polycrystal. The energies were measured hot, and ours are at 0 K. Works of separation are unchecked."], "members": [{"member": "Al", "note": "With all its atoms free, the cleaved cell's thin grains or its second boundary changed, and r²SCAN's work of separation was 1.47 J/m². So the half of it around that boundary was held, which can leave the work a few per cent high. The grains are distorted even in their middles (an atom's neighbours lie up to 0.18 Å from their places), so the two boundaries interact. ", "r²SCAN": 0.471, "PBEsol": 0.388, "RPBE": 0.346}, {"member": "Cu", "note": "Few or none of the search's random starts led straight to this form, so a lower one may well exist. A lower candidate was set aside, since its grains had distorted to their middles or its relaxation hadn't ended. With all its atoms free, the cleaved cell's thin grains or its second boundary changed, and r²SCAN's work of separation was 2.40 J/m². So the half of it around that boundary was held, which can leave the work a few per cent high. The grains are distorted even in their middles (an atom's neighbours lie up to 0.23 Å from their places), so the two boundaries interact. ", "r²SCAN": 0.668, "PBEsol": 0.694, "RPBE": 0.545}, {"member": "Ir", "r²SCAN": 1.63, "PBEsol": 1.741, "RPBE": 1.48}, {"member": "Rh", "note": "Few or none of the search's random starts led straight to this form, so a lower one may well exist. With all its atoms free, the cleaved cell's thin grains or its second boundary changed, and r²SCAN's work of separation was 3.02 J/m². So the half of it around that boundary was held, which can leave the work a few per cent high. The grains are distorted even in their middles (an atom's neighbours lie up to 0.13 Å from their places), so the two boundaries interact. ", "r²SCAN": 1.286, "PBEsol": 1.414, "RPBE": 1.156}], "agreement": {"margin": 0.02, "all methods": {"on_each_member's_sign": {"agree": 4, "disagree": 0}, "on_each_pair's_order": {"agree": 6, "disagree": 0}}, "PBEsol against r²SCAN": {"on_each_member's_sign": {"agree": 4, "disagree": 0}, "on_each_pair's_order": {"agree": 6, "disagree": 0}, "mean_difference": 0.0455, "mean_absolute_difference_as_percent_of_the_mean_size": 8.6, "mean_absolute_difference_in_changes_between_members_as_percent_of_their_mean_size": 17.5}, "RPBE against r²SCAN": {"on_each_member's_sign": {"agree": 4, "disagree": 0}, "on_each_pair's_order": {"agree": 6, "disagree": 0}, "mean_difference": -0.132, "mean_absolute_difference_as_percent_of_the_mean_size": 13.0, "mean_absolute_difference_in_changes_between_members_as_percent_of_their_mean_size": 2.1}}}, {"quantity": "the work of separation, in J/m²", "methods_and_checks": ["DFT at 0 K in the DFT code, on the lowest form that a search with potentials found, but for any that was set aside. r²SCAN relaxed it, and PBEsol and RPBE are single points, scaled to their own bulk volumes. The parted faces keep the boundary's repeat, with no larger reconstruction, and may keep part of the boundary. This sort missed its lab check, of clean boundaries in metals. The median of three of our higher-energy boundaries stood for a polycrystal. The energies were measured hot, and ours are at 0 K. Works of separation are unchecked."], "members": [{"member": "Al", "note": "With all its atoms free, the cleaved cell's thin grains or its second boundary changed, and r²SCAN's work of separation was 1.47 J/m². So the half of it around that boundary was held, which can leave the work a few per cent high. The grains are distorted even in their middles (an atom's neighbours lie up to 0.18 Å from their places), so the two boundaries interact. ", "r²SCAN": 1.8, "PBEsol": 1.97, "RPBE": 1.51}, {"member": "Cu", "note": "Few or none of the search's random starts led straight to this form, so a lower one may well exist. A lower candidate was set aside, since its grains had distorted to their middles or its relaxation hadn't ended. With all its atoms free, the cleaved cell's thin grains or its second boundary changed, and r²SCAN's work of separation was 2.40 J/m². So the half of it around that boundary was held, which can leave the work a few per cent high. The grains are distorted even in their middles (an atom's neighbours lie up to 0.23 Å from their places), so the two boundaries interact. ", "r²SCAN": 3.11, "PBEsol": 3.28, "RPBE": 2.2}, {"member": "Ir", "r²SCAN": 4.72, "PBEsol": 5.04, "RPBE": 3.84}, {"member": "Rh", "note": "Few or none of the search's random starts led straight to this form, so a lower one may well exist. With all its atoms free, the cleaved cell's thin grains or its second boundary changed, and r²SCAN's work of separation was 3.02 J/m². So the half of it around that boundary was held, which can leave the work a few per cent high. The grains are distorted even in their middles (an atom's neighbours lie up to 0.13 Å from their places), so the two boundaries interact. ", "r²SCAN": 4.11, "PBEsol": 4.49, "RPBE": 3.26}], "agreement": {"margin": 0.04, "all methods": {"on_each_member's_sign": {"agree": 4, "disagree": 0}, "on_each_pair's_order": {"agree": 6, "disagree": 0}}, "PBEsol against r²SCAN": {"on_each_member's_sign": {"agree": 4, "disagree": 0}, "on_each_pair's_order": {"agree": 6, "disagree": 0}, "mean_difference": 0.26, "mean_absolute_difference_as_percent_of_the_mean_size": 7.6, "mean_absolute_difference_in_changes_between_members_as_percent_of_their_mean_size": 8.0}, "RPBE against r²SCAN": {"on_each_member's_sign": {"agree": 4, "disagree": 0}, "on_each_pair's_order": {"agree": 6, "disagree": 0}, "mean_difference": -0.733, "mean_absolute_difference_as_percent_of_the_mean_size": 21.3, "mean_absolute_difference_in_changes_between_members_as_percent_of_their_mean_size": 19.4}}}, {"quantity": "the excess volume, in Å³/Å²", "methods_and_checks": ["DFT at 0 K in the DFT code, on the lowest form that a search with potentials found, but for any that was set aside. r²SCAN relaxed it, and PBEsol and RPBE are single points, scaled to their own bulk volumes. The parted faces keep the boundary's repeat, with no larger reconstruction, and may keep part of the boundary. This sort missed its lab check, of clean boundaries in metals. The median of three of our higher-energy boundaries stood for a polycrystal. The energies were measured hot, and ours are at 0 K. Works of separation are unchecked."], "members": [{"member": "Al", "note": "With all its atoms free, the cleaved cell's thin grains or its second boundary changed, and r²SCAN's work of separation was 1.47 J/m². So the half of it around that boundary was held, which can leave the work a few per cent high. The grains are distorted even in their middles (an atom's neighbours lie up to 0.18 Å from their places), so the two boundaries interact. ", "r²SCAN": 0.26}, {"member": "Cu", "note": "Few or none of the search's random starts led straight to this form, so a lower one may well exist. A lower candidate was set aside, since its grains had distorted to their middles or its relaxation hadn't ended. With all its atoms free, the cleaved cell's thin grains or its second boundary changed, and r²SCAN's work of separation was 2.40 J/m². So the half of it around that boundary was held, which can leave the work a few per cent high. The grains are distorted even in their middles (an atom's neighbours lie up to 0.23 Å from their places), so the two boundaries interact. ", "r²SCAN": 0.17}, {"member": "Ir", "r²SCAN": 0.3}, {"member": "Rh", "note": "Few or none of the search's random starts led straight to this form, so a lower one may well exist. With all its atoms free, the cleaved cell's thin grains or its second boundary changed, and r²SCAN's work of separation was 3.02 J/m². So the half of it around that boundary was held, which can leave the work a few per cent high. The grains are distorted even in their middles (an atom's neighbours lie up to 0.13 Å from their places), so the two boundaries interact. ", "r²SCAN": 0.25}]}]}